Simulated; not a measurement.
{"formula": "Li2Cu2O(SO4)2", "space_group": "P4_2/m", "property": "magnetic ground state among collinear orders", "method": {"name": "r²SCAN+U (U = 3 eV on Cu)", "program": "dft", "known_error": "It can choose the wrong order, or give one to a crystal that really has none, and on three antiferromagnets of divalent Cu in our tests, r²SCAN with a U made the strongest coupling 1.3 to 1.9 times the measured one. Its competing phases and elements may have used one too. Put on one zero, their energies agreed within 0.13 meV per atom in nine of ten, but about one magnetic run in fifty ended in another state."}, "notes": ["The moments are spins alone, and a site's is that within a sphere whose radius is about 0.4 of its atom's shortest bond.", "A label such as O1 counts that element's sites, in the structure's order.", "In our tests on ten oxides and oxychlorides of divalent Cu, the gap in r²SCAN with a U missed measured ones by 0.4 eV on average, and was from 1.0 too narrow to 0.4 too wide."], "caution": "Some of these results are doubtful; see the notes after them.", "structure": {"cell": {"a": 8.305, "c": 5.097}, "sites": [["Li", "2c", 0, 0.5, 0], ["Li", "2e", 0, 0, 0.25], ["Cu", "4j", 0.3375, 0.437, 0], ["S", "4j", 0.2756, 0.8218, 0], ["O", "2f", 0.5, 0.5, 0.25], ["O", "4j", 0.1659, 0.9612, 0], ["O", "4j", 0.1865, 0.67, 0], ["O", "8k", 0.1675, 0.3797, 0.2623]], "relaxed_in": "r²SCAN+U (U = 3 eV on Cu)", "starting_structure": "a calculated one from the Materials Cloud three-dimensional crystals database, as copied in the data set Massive Atomic Diversity"}, "values": {"magnetic_order": "antiferromagnetic", "kind_of_order_is_decided_in_this_method": true, "net_moment_μB_per_formula_unit": 0.0, "site_moments_μB": {"Cu": [0.7, -0.7], "O1": [0.34, -0.34, 0.0], "O4": [0.03, -0.03]}, "list_of_orders": [{"order": "the ground state's order (spins opposed in none of the Cu–Cu pairs at 2.90 Å, half at 3.27 Å and all at 5.70 Å)", "energy_meV_per_magnetic_atom": -17.2}, {"order": "spins opposed in none of the Cu–Cu pairs at 2.90 Å, half at 3.27 Å and none at 5.70 Å", "energy_meV_per_magnetic_atom": -17.2}, {"order": "spins opposed in none of the Cu–Cu pairs at 2.90 Å, all at 3.27 Å and all at 5.70 Å", "energy_meV_per_magnetic_atom": -15.2}, {"order": "spins opposed in none of the Cu–Cu pairs at 2.90 Å, all at 3.27 Å and none at 5.70 Å", "energy_meV_per_magnetic_atom": -15.2}, {"order": "spins opposed in all of the Cu–Cu pairs at 2.90 Å, half at 3.27 Å and all at 5.70 Å", "energy_meV_per_magnetic_atom": -13.7}, {"order": "parallel spins", "energy_meV_per_magnetic_atom": 0}]}, "ground_state": {"method": "r²SCAN+U", "program": "dft", "energy_above_hull_meV_per_atom": 2}, "notes_on_the_results": {"notes": ["By their coarse meshes of k-points, the list's energies can be several meV off.", "Spins are parallel out to 2.90 Å, and opposed in half of the Cu–Cu pairs at 3.27 Å.", "This is the lowest state found from 12 collinear starts. The list's distances and energies, per Cu, are from rougher runs with fewer k-points, on the structure relaxed from parallel spins. With the full k-points, and relaxed only where that promised a gain, this state lies 17.2 meV per Cu below parallel spins. Relaxing this order promised next to no gain, so its structure is the one to which the parallel start relaxed. The list leaves out further states, from −13.7 up.", "The electrons with a U may settle in several states, and this is the lowest that a search found in this cell."]}}